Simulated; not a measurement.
{"formula": "FrMoCl6", "space_group": "C2/c", "property": "orbital make-up of the electronic states", "method": {"name": "r²SCAN+U+rVV10 (U = 2.7 eV on Mo), with Löwdin's projections of the states", "program": "our DFT code", "known_error": "In our tests on eleven compounds of Cr to Ni, VASP's U, which acts on other orbitals than our DFT code's, gave the d states 1 to 9 points more of the valence edge, in one made the lowest empty state another band's, and moved the d states' centre up by up to 0.4 eV and the anion's p down by up to 0.6 in the five where those were compared, while another choice of orbitals often changes a share by 10 to 60% of itself."}, "notes": ["Our DFT code projects the states on free atoms' orbitals, made orthogonal by Löwdin's method, and our own script averages over energy, so counts and shares are approximate.", "A shell's centre is the mean energy of the middle 80% of its filled states, over all its element's atoms, and its marks are the means around their 10% and 90% points. Its count includes its share of the bonds, so a formally empty shell has one too.", "Energies are from the valence-band top, and states are counted down to −17 eV. A shell may have gaps between its marks, so its centre is a mean and needn't be a level. Weight in a distant band can pull a mark far out, and the centre too.", "The U lowers the filled states of the shell that it acts on and raises the empty ones, so these figures depend on its size.", "The shares of the highest filled and the lowest empty state are means over any states that are degenerate with them. Those within 0.3 eV can differ, since a flatter band nearby can outweigh that state.", "The rest of the states lies in shells that aren't named, such as most elements' outer s, or in no orbital, as between the atoms. Most metals' empty p shells aren't projected on, so their neighbours' counts and shares take in part of that weight.", "The values leave out spin–orbit coupling.", "The remaining notes are on the crystal's structure and ground state.", "Nearly all the compounds of Fr from which the hull is built are copies of like elements' compounds, so a missing competing phase is likelier than usual.", "r²SCAN+U+rVV10 can choose the wrong magnetic order, or give one to a crystal that really has none."], "caution": "The crystal's structure or ground state is in some doubt; see the notes after the results.", "structure": {"cell": {"a": 12.064, "b": 6.24, "c": 12.328, "beta": 101.55}, "sites": [["Fr", "4e", 0, 0.1095, 0.25], ["Mo", "4c", 0.25, 0.25, 0], ["Cl", "8f", 0.0806, 0.3906, 0.9001], ["Cl", "8f", 0.155, 0.0579, 0.5398], ["Cl", "8f", 0.2148, 0.4167, 0.1612]], "relaxed_in": "r²SCAN+U+rVV10 (U = 2.7 eV on Mo)", "starting_structure": "a guess, made by putting other elements into another crystal's structure, with its cell estimated from like compounds, by learned potentials and a fit to DFT's volumes"}, "values": {"filled_shells": {"Mo 4d": {"electrons_per_atom": 4.4, "centre_eV": null, "lower_mark_eV": null, "upper_mark_eV": -1.6}, "Cl 3p": {"electrons_per_atom": 5.4, "centre_eV": -2.14, "lower_mark_eV": -4.1, "upper_mark_eV": -0.9}}, "shares_within_0.3_eV_of_the_valence_band_top_percent": {"Cl 3p": 63, "Mo 4d": 33, "the rest": 3}, "shares_within_0.3_eV_of_the_conduction_band_bottom_percent": {"Mo 4d": 61, "Cl 3p": 36, "the rest": 3}, "shares_of_the_highest_filled_state_percent": {"Cl 3p": 65, "Mo 4d": 32, "the rest": 3}, "shares_of_the_lowest_empty_state_percent": {"Mo 4d": 65, "Cl 3p": 32, "the rest": 3}, "other_spins_edge_below_the_valence_band_top_eV": 0.67, "other_spins_edge_above_the_conduction_band_bottom_eV": 0.74, "top_and_bottom_have_opposite_spins": false}, "ground_state": {"method": "r²SCAN+U+rVV10", "program": "our DFT code", "energy_above_hull_meV_per_atom": 3, "magnetic_order": "ferromagnetic", "kind_of_order_is_decided_in_this_method": false}, "notes_on_the_results": {"notes": ["Part of Mo 4d lies far down, among the s bands, which pull its lower mark down to −9.4 eV, and can pull its centre too, which comes out at −3.91 eV, so neither is given as a value.", "The remaining notes are on the crystal's structure and ground state.", "The magnetic order is undecided, since the lowest states are too close to rank with confidence.", "The gap depends on the order: in r²SCAN+U+rVV10 and on the same k-points, another state, with opposed spins and no net moment, has a gap that is 0.11 eV wider.", "The electrons with a U may settle in several states, and this is the lowest that a search found in this cell.", "The gap in r²SCAN+U+rVV10 may be too narrow, but a U on Mo or W can also open a gap in a crystal that is really a metal."]}, "run_times": {"this_property": ["Our DFT code, r²SCAN+U+rVV10 single point with density of states (16 atoms, 108 k-points, 500-point k-mesh for the density of states, spin-polarised): 3.2 min on 16 vCPUs (Intel Xeon)."]}}